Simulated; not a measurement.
{"formula": "GaCrF5", "space_group": "Immm", "property": "relaxed structure and formation energy", "method": {"name": "r²SCAN+U (U = 1 eV on Cr)", "program": "dft", "known_error": "On oxides and halides with a U in our tests, it missed measured formation enthalpies by 0.03 eV per atom and volumes by 1% on average. Its competing phases and elements may have used any of our builds. Put on one zero, their energies agreed within 0.13 meV per atom in nine of ten, but about one magnetic run in fifty ended in another state."}, "notes": ["A learned potential took the relaxation's first steps, and DFT finished it. No distortion of lower symmetry was looked for, except any that an order of spins or orbitals brings, so the crystal may be unstable against one.", "The hull is built from a list of measured and predicted phases of these elements, in the same method. Most of those were relaxed by a learned potential and then loosely by DFT, which in a few left the potential's cell as it was.", "The energies of the metals with a U, and of O₂, F₂ and Cl₂, each have a shift that is fitted to measured formation enthalpies.", "In our tests on fluorides of Cr and Co, the method favoured the metal's higher valence by about 0.2 eV per metal atom, which bears on the energy above the hull.", "A label such as F1 counts that element's sites, in the structure's order.", "The formation energy is relative to α-Ga, Cr's fitted energy and F₂'s fitted energy.", "Our list of phases has no other structure of this formula, so none was compared.", "Its gap is called direct or indirect in the zone of the magnetic cell, which is twice as large as the crystal's primitive cell and folds its bands.", "In our tests on five chlorides and bromides, the gap in r²SCAN with a U was up to 1.5 eV too narrow. We have tested no fluoride, whose gap may be several eV too narrow.", "r²SCAN+U can choose the wrong magnetic order, or give one to a crystal that really has none."], "caution": "Some of these results are doubtful; see the notes after them.", "values": {"formation_energy_eV_per_atom": -2.792, "energy_above_hull_meV_per_atom": 60, "band_gap_eV": 1.86, "gap_is_direct": true, "least_direct_gap_eV": 1.86, "density_g_per_cm3": 4.0, "volume_Å3_per_atom": 12.85, "magnetic_order": "antiferromagnetic", "kind_of_order_is_decided_in_this_method": true, "net_moment_μB_per_formula_unit": 0.0, "dimensions_of_bonding": 3, "is_polar": false, "nearest_neighbours_Å": {"Ga–F": 1.87, "Cr–F": 1.94}, "neighbours": {"Ga": "6 F (2 at 1.87 and 4 at 1.88 Å) [GaF₆ octahedron]", "Cr": "6 F (2 at 1.94 and 4 at 2.26 Å, the nearest two 180° apart)", "F1": "2 Ga at 1.87 Å (180° apart)", "F2": "1 Ga at 1.88 Å and 2 Cr at 2.26 Å", "F3": "1 Ga at 1.88 Å and 1 Cr at 1.94 Å (Ga–F–Cr 180°)"}, "shortest_distances_of_other_pairs_Å": {"Ga–Cr": 3.66, "Ga–Ga": 3.75, "Cr–Cr": 3.75}, "lowest_mixture_of_other_formulas": [{"formula": "CrF3", "space_group": "R-3c", "share_of_atoms": 0.571, "formation_energy_eV_per_atom": -3.044, "structure_is_from": "the Materials Project"}, {"formula": "GaF3", "space_group": "R-3c", "share_of_atoms": 0.381, "formation_energy_eV_per_atom": -2.918, "structure_is_from": "the Materials Project"}, {"formula": "Ga", "share_of_atoms": 0.048}], "energy_above_that_mixture_meV_per_atom": 60}, "structure": {"cell": {"a": 3.749, "b": 6.281, "c": 7.639}, "sites": [["Ga", "2a", 0, 0, 0], ["Cr", "2c", 0.5, 0.5, 0], ["F", "2b", 0, 0.5, 0.5], ["F", "4g", 0, 0.2997, 0], ["F", "4i", 0, 0, 0.2456]], "relaxed_in": "r²SCAN+U (U = 1 eV on Cr)", "before_relaxation": {"source": "a calculated one from the Alexandria database", "space_group": "Immm", "cell": {"a": 3.807, "b": 6.406, "c": 7.772}, "sites": [["Ga", "2a", 0, 0, 0], ["Cr", "2c", 0.5, 0.5, 0], ["F", "2b", 0, 0.5, 0.5], ["F", "4g", 0, 0.2991, 0], ["F", "4i", 0, 0, 0.2447]]}}, "notes_on_the_results": {"notes": ["Through its 6 F, Ga shares corners with 2 Ga (Ga–F–Ga 180°) and 6 Cr. Through its 6 F, Cr shares edges with 2 Cr, and corners with 6 Ga.", "The relaxed crystal is itself among the listed phases, one built by analogy.", "Occupations of the d shells' natural orbitals, out of 1 for each spin, with U = 1 eV on Cr: Cr, majority 0.98 × 4, 0.15 and minority 0.11, 0.06, 0.05, 0.04, 0.02.", "The electrons with a U may settle in several states, and this is the lowest that a search found in this cell."]}, "run_times": {"relaxation_and_ground_state": ["The learned potential PET-OMat, first guess at the structure, which DFT may not use (7 atoms): 10 s on 4 vCPUs (AMD EPYC).", "r²SCAN+U single point, 14 runs (spin-polarised): from 6 s (7 atoms, 80 k-points, light settings) to 15 s (7 atoms, 500 k-points) on 4 vCPUs (AMD EPYC), summing to 2.0 min.", "r²SCAN+U single point, 3 runs (spin-polarised): from 8 s (28 atoms, 32 k-points, light settings) to 11 s (14 atoms, 250 k-points) on 16 vCPUs (AMD EPYC), summing to 28 s.", "r²SCAN+U search for the lowest filling of the orbitals, 2 runs (spin-polarised, light settings): 4 s (7 atoms, 32 k-points) and 6 s (14 atoms, 18 k-points) on 4 vCPUs (AMD EPYC).", "r²SCAN+U relaxation (7 atoms, 96 k-points, spin-polarised, 6 steps): 15 s on 4 vCPUs (AMD EPYC).", "r²SCAN+U single point with band energies, 2 runs (14 atoms, 250 k-points, spin-polarised): 11 s (bands at 27 k-points) and 20 s (bands at 90 k-points) on 16 vCPUs (AMD EPYC).", "Together these used 26 vCPU-minutes."]}}